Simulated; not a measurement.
{"formula": "C12H22CoO6", "space_group": "P-1", "property": "orbital make-up of the electronic states", "method": {"name": "r²SCAN+rVV10, with Löwdin's projections of the states", "program": "our DFT code", "known_error": "In our tests on 61 crystals, our DFT code and VASP agreed within 0.05 eV on a centre and 1 point on a share nine times in ten, but another choice of orbitals often changes a share by 10 to 60% of itself, and typically moves a centre by 0.1 eV, or by 0.3 for an early metal's d and 0.7 for a metal's p."}, "notes": ["Our DFT code projects the states on free atoms' orbitals, made orthogonal by Löwdin's method, and our own script averages over energy, so counts and shares are approximate.", "A shell's centre is the mean energy of the middle 80% of its filled states, over all its element's atoms, and its marks are the means around their 10% and 90% points. Its count includes its share of the bonds, so a formally empty shell has one too.", "What a shell has below the lowest energy that is counted, as in the 2s bands of N, O and F, is left out, so its count can be short.", "Energies are from the valence-band top, and states are counted down to −12 eV. A shell may have gaps between its marks, so its centre is a mean and needn't be a level. Weight in a distant band can pull a mark far out, and the centre too.", "The shares of the highest filled and the lowest empty state are means over any states that are degenerate with them. Those within 0.3 eV can differ, since a flatter band nearby can outweigh that state.", "The rest of the states lies in shells that aren't named, such as most elements' outer s, or in no orbital, as between the atoms. Most metals' empty p shells aren't projected on, so their neighbours' counts and shares take in part of that weight.", "The remaining notes are on the crystal's structure and ground state.", "Without a U, the gap in r²SCAN+rVV10 of a compound with moments on an open d shell can be several times too narrow.", "r²SCAN+rVV10 can choose the wrong magnetic order, or give one to a crystal that really has none."], "caution": "The crystal's structure or ground state is in some doubt; see the notes after the results.", "structure": {"cell": {"a": 5.243, "b": 7.706, "c": 9.358, "alpha": 105.55, "beta": 91.51, "gamma": 106.12}, "sites": [["Co", "1a", 0, 0, 0], ["H", "2i", 0.0543, 0.7807, 0.2157], ["H", "2i", 0.1145, 0.7157, 0.4562], ["H", "2i", 0.2314, 0.4294, 0.4297], ["H", "2i", 0.4034, 0.8108, 0.2129], ["H", "2i", 0.4067, 0.8312, 0.5855], ["H", "2i", 0.2171, 0.5443, 0.7311], ["H", "2i", 0.3683, 0.4452, 0.845], ["H", "2i", 0.1667, 0.5866, 0.1225], ["H", "2i", 0.2303, 0.966, 0.5241], ["H", "2i", 0.3653, 0.8022, 0.9753], ["H", "2i", 0.4029, 0.3879, 0.6505], ["C", "2i", 0.0472, 0.8359, 0.6853], ["C", "2i", 0.1832, 0.3165, 0.3262], ["C", "2i", 0.2068, 0.7397, 0.1496], ["C", "2i", 0.2061, 0.8348, 0.5535], ["C", "2i", 0.3617, 0.3325, 0.2185], ["C", "2i", 0.3939, 0.4999, 0.7484], ["O", "2i", 0.1353, 0.977, 0.7988], ["O", "2i", 0.1926, 0.7953, 0.0165], ["O", "2i", 0.3376, 0.211, 0.0916]], "relaxed_in": "r²SCAN+rVV10", "starting_structure": "a measured one from the Crystallography Open Database"}, "values": {"filled_shells": {"Co 3d": {"electrons_per_atom": 7.2, "centre_eV": -1.94, "lower_mark_eV": -5.3, "upper_mark_eV": -0.1}, "H 1s": {"electrons_per_atom": 0.6, "centre_eV": -6.41, "lower_mark_eV": -9.2, "upper_mark_eV": -4.0}, "C 2p": {"electrons_per_atom": 2.8, "centre_eV": -6.38, "lower_mark_eV": -9.1, "upper_mark_eV": -2.9}, "O 2p": {"electrons_per_atom": 4.7, "centre_eV": -5.31, "lower_mark_eV": -9.0, "upper_mark_eV": -2.1}}, "shares_within_0.3_eV_of_the_valence_band_top_percent": {"Co 3d": 89, "O 2p": 8, "C 2p": 1, "H 1s": 1, "the rest": 1}, "shares_within_0.3_eV_of_the_conduction_band_bottom_percent": {"Co 3d": 79, "C 2p": 11, "O 2p": 7, "H 1s": 2, "the rest": 2}, "shares_of_the_highest_filled_state_percent": {"Co 3d": 89, "O 2p": 9, "C 2p": 1, "the rest": 1}, "shares_of_the_lowest_empty_state_percent": {"Co 3d": 86, "C 2p": 7, "O 2p": 5, "H 1s": 1, "the rest": 2}, "other_spins_edge_below_the_valence_band_top_eV": 0.4, "other_spins_edge_above_the_conduction_band_bottom_eV": 0.28, "top_and_bottom_have_opposite_spins": false}, "ground_state": {"method": "r²SCAN+rVV10", "program": "our DFT code", "energy_above_hull_meV_per_atom": 140, "magnetic_order": "ferromagnetic", "kind_of_order_is_decided_in_this_method": false}, "notes_on_the_results": {"notes": ["The remaining notes are on the crystal's structure and ground state.", "Its volume ends 12% smaller and its cell's b ends 10% shorter than in the measured structure from which it began. The calculation leaves out thermal and zero-point expansion.", "The magnetic order is undecided, since the lowest states are too close to rank with confidence."]}, "run_times": {"this_property": ["Our DFT code, r²SCAN+rVV10 single point with density of states (41 atoms, 60 k-points, 616-point k-mesh for the density of states, spin-polarised): 2.5 min on 16 vCPUs (AMD EPYC)."]}}